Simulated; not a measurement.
{"formula": "NbV4Sn", "space_group": "F-43m", "property": "orbital make-up of the electronic states", "method": {"name": "r²SCAN, with Löwdin's projections of the states", "program": "our DFT code", "known_error": "In our tests on 61 crystals, our DFT code and VASP agreed within 0.05 eV on a centre and 1 point on a share nine times in ten, but another choice of orbitals often changes a share by 10 to 60% of itself, and typically moves a centre by 0.1 eV, or by 0.3 for an early metal's d and 0.7 for a metal's p."}, "notes": ["Our DFT code projects the states on free atoms' orbitals, made orthogonal by Löwdin's method, and our own script averages over energy, so counts and shares are approximate.", "A shell's centre is the mean energy of the middle 80% of its filled states, over all its element's atoms, and its marks are the means around their 10% and 90% points. Its count includes its share of the bonds, so a formally empty shell has one too.", "Energies are from the Fermi level, and states are counted down to −17 eV. A shell may have gaps between its marks, so its centre is a mean and needn't be a level. Weight in a distant band can pull a mark far out, and the centre too.", "Densities of states are of both spins, and are converged to about 5%, except beside narrow peaks and in dips. Those at the Fermi level are averaged over about 0.1 eV, so beside a steep edge they take in its tail.", "The rest of the states lies in shells that aren't named, such as most elements' outer s, or in no orbital, as between the atoms. Most metals' empty p shells aren't projected on, so their neighbours' counts and shares take in part of that weight.", "These states are calculated without spin–orbit coupling, which would split Sn 5p."], "caution": "The crystal's structure or ground state is in some doubt; see the notes after the results.", "values": {"filled_shells": {"Nb 4d": {"electrons_per_atom": 4.5, "centre_eV": -1.75, "lower_mark_eV": -4.1, "upper_mark_eV": -0.4}, "V 3d": {"electrons_per_atom": 4.0, "centre_eV": -1.48, "lower_mark_eV": -3.3, "upper_mark_eV": -0.3}, "Sn 5s": {"electrons_per_atom": 1.3, "centre_eV": -8.63, "lower_mark_eV": -9.2, "upper_mark_eV": -6.2}, "Sn 5p": {"electrons_per_atom": 3.1, "centre_eV": -3.66, "lower_mark_eV": -5.2, "upper_mark_eV": -1.5}}, "states_at_the_fermi_level_per_eV_per_atom": 1.43, "mean_states_per_eV_per_atom_in_ranges_from_the_fermi_level": {"−1.5 to 0 eV": 1.37, "−0.3 to 0 eV": 1.19, "0 to 0.3 eV": 1.26, "0 to 1.5 eV": 0.77}, "shares_at_the_fermi_level_percent": {"V 3d": 71, "Nb 4d": 17, "Sn 5p": 2, "the rest": 10}, "states_at_the_fermi_level_per_eV_per_atom_of_its_element": {"Nb 4d": 1.46, "V 3d": 1.52, "Sn 5s": 0.01, "Sn 5p": 0.16}}, "structure": {"cell": {"a": 7.156}, "sites": [["Nb", "4a", 0, 0, 0], ["V", "16e", 0.6274, 0.6274, 0.6274], ["Sn", "4c", 0.25, 0.25, 0.25]], "relaxed_in": "r²SCAN", "starting_structure": "a calculated one from the Alexandria database"}, "ground_state": {"method": "r²SCAN", "program": "our DFT code", "energy_above_hull_meV_per_atom": 103, "magnetic_order": "ferromagnetic", "kind_of_order_is_decided_in_this_method": false}, "notes_on_the_results": {"notes": ["Within 1.5 eV of the Fermi level the density of states, per eV and atom and averaged over about 0.1 eV, is highest (1.81) at −1.20 eV. It stays above half of that from −1.48 to +0.28 eV. Within 1.5 eV of the Fermi level it is lowest (0.37) at +0.50 eV.", "The remaining notes are on the crystal's structure and ground state.", "The magnetic order is undecided, since the lowest states are too close to rank with confidence. DFT often gives a metal weak moments that the real one lacks, so this one's may not be real."]}, "run_times": {"this_property": ["Our DFT code, r²SCAN single point with density of states (6 atoms, 9×9×9 k-mesh, 16×16×16 k-mesh for the density of states, spin-polarised): 67 s on 4 vCPUs (AMD EPYC)."]}}